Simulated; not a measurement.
{"formula": "C17H20O2", "space_group": "P-1", "property": "orbital make-up of the electronic states", "method": {"name": "r²SCAN+rVV10, with Löwdin's projections of the states", "program": "our DFT code", "known_error": "In our tests on 61 crystals, our DFT code and VASP agreed within 0.05 eV on a centre and 1 point on a share nine times in ten, but another choice of orbitals often changes a share by 10 to 60% of itself, and typically moves a centre by 0.1 eV, or by 0.3 for an early metal's d and 0.7 for a metal's p."}, "notes": ["Our DFT code projects the states on free atoms' orbitals, made orthogonal by Löwdin's method, and our own script averages over energy, so counts and shares are approximate.", "A shell's centre is the mean energy of the middle 80% of its filled states, over all its element's atoms, and its marks are the means around their 10% and 90% points. Its count includes its share of the bonds, so a formally empty shell has one too.", "What a shell has below the lowest energy that is counted, as in the 2s bands of N, O and F, is left out, so its count can be short.", "Energies are from the valence-band top, and states are counted down to −12 eV. A shell may have gaps between its marks, so its centre is a mean and needn't be a level. Weight in a distant band can pull a mark far out, and the centre too.", "The shares of the highest filled and the lowest empty state are means over any states that are degenerate with them. Those within 0.3 eV can differ, since a flatter band nearby can outweigh that state.", "The rest of the states lies in shells that aren't named, such as most elements' outer s, or in no orbital, as between the atoms.", "The remaining notes are on the crystal's structure and ground state.", "In a crystal of molecules, the gap in r²SCAN+rVV10 was typically 35 to 45% narrower than by G₀W₀ in our tests."], "structure": {"cell": {"a": 6.603, "b": 9.083, "c": 11.12, "alpha": 92.97, "beta": 101.51, "gamma": 104.4}, "sites": [["C", "2i", 0.0277, 0.4473, 0.2244], ["C", "2i", 0.0388, 0.0702, 0.3288], ["C", "2i", 0.0494, 0.7153, 0.009], ["C", "2i", 0.0527, 0.1042, 0.6875], ["C", "2i", 0.0583, 0.5226, 0.3413], ["C", "2i", 0.0833, 0.1847, 0.8167], ["C", "2i", 0.1137, 0.8158, 0.13], ["C", "2i", 0.1548, 0.3472, 0.0553], ["C", "2i", 0.1999, 0.433, 0.1734], ["C", "2i", 0.2255, 0.6871, 0.959], ["C", "2i", 0.2402, 0.9783, 0.1104], ["C", "2i", 0.2662, 0.5885, 0.4072], ["C", "2i", 0.2791, 0.1262, 0.3877], ["C", "2i", 0.4085, 0.5012, 0.2417], ["C", "2i", 0.4251, 0.0394, 0.3429], ["C", "2i", 0.4413, 0.5788, 0.3571], ["C", "2i", 0.444, 0.0494, 0.2091], ["H", "2i", 0.0022, 0.1149, 0.2399], ["H", "2i", 0.0454, 0.8787, 0.6119], ["H", "2i", 0.0442, 0.8443, 0.3813], ["H", "2i", 0.0795, 0.4691, 0.6223], ["H", "2i", 0.1315, 0.052, 0.102], ["H", "2i", 0.1727, 0.3037, 0.8168], ["H", "2i", 0.1907, 0.1353, 0.8806], ["H", "2i", 0.2125, 0.1308, 0.667], ["H", "2i", 0.2242, 0.767, 0.1927], ["H", "2i", 0.2907, 0.3313, 0.0201], ["H", "2i", 0.2931, 0.6491, 0.498], ["H", "2i", 0.2886, 0.975, 0.022], ["H", "2i", 0.2982, 0.1187, 0.4872], ["H", "2i", 0.3354, 0.2478, 0.3764], ["H", "2i", 0.3753, 0.9192, 0.3597], ["H", "2i", 0.4138, 0.9165, 0.5982], ["H", "2i", 0.3977, 0.3685, 0.5902], ["H", "2i", 0.4339, 0.0073, 0.8069], ["H", "2i", 0.5032, 0.1694, 0.1945], ["H", "2i", 0.4583, 0.5094, 0.7982], ["O", "2i", 0.1772, 0.6113, 0.841], ["O", "2i", 0.413, 0.7244, 0.0111]], "relaxed_in": "r²SCAN+rVV10", "starting_structure": "a measured one from the Crystallography Open Database"}, "values": {"filled_shells": {"C 2p": {"electrons_per_atom": 2.9, "centre_eV": -4.47, "lower_mark_eV": -9.3, "upper_mark_eV": -1.3}, "H 1s": {"electrons_per_atom": 0.7, "centre_eV": -4.78, "lower_mark_eV": -10.0, "upper_mark_eV": -1.6}, "O 2p": {"electrons_per_atom": 4.4, "centre_eV": -4.14, "lower_mark_eV": -8.8, "upper_mark_eV": -0.9}}, "shares_within_0.3_eV_of_the_valence_band_top_percent": {"C 2p": 79, "O 2p": 16, "H 1s": 3, "the rest": 1}, "shares_within_0.3_eV_of_the_conduction_band_bottom_percent": {"C 2p": 81, "O 2p": 14, "H 1s": 1, "the rest": 4}, "shares_of_the_highest_filled_state_percent": {"C 2p": 77, "O 2p": 16, "H 1s": 6, "the rest": 1}, "shares_of_the_lowest_empty_state_percent": {"C 2p": 81, "O 2p": 15, "H 1s": 1, "the rest": 3}}, "ground_state": {"method": "r²SCAN+rVV10", "program": "our DFT code", "energy_above_hull_meV_per_atom": 130, "magnetic_order": "none"}, "notes_on_the_results": {"notes": ["The remaining notes are on the crystal's structure and ground state.", "Its volume ends 8% smaller than in the measured structure from which it began. The calculation leaves out thermal and zero-point expansion."]}, "run_times": {"this_property": ["Our DFT code, r²SCAN+rVV10 single point with density of states (78 atoms, 36 k-points, 315-point k-mesh for the density of states): 2.0 min on 16 vCPUs (AMD EPYC)."]}}